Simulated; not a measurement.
{"formula": "Sc3SnC", "space_group": "Pm-3m", "property": "core-level shift in X-ray photoemission", "of": {"line": "C 1s", "reference": "graphite, in space group 194"}, "method": {"name": "r²SCAN without spin–orbit coupling, with a core electron lifted to the Fermi level on one atom in a supercell of 40 atoms, and the valence electrons relaxed (ΔSCF). Our own script subtracts the reference crystal's result", "program": "VASP 6.6.1", "known_error": "In our tests on 43 lines of metals it missed the measured shifts by 0.3 eV on average, and Pd's and Pt's in intermetallics were about 0.6 too high."}, "notes": ["A positive shift is a higher binding energy than the reference's. The initial-state part is from the level's depth in the ground state, and the screening part is positive where the hole is screened less well than in the reference. Satellites, vibrations and surfaces are left out.", "The level's depth is from the crystal's own cell, and the screening part from two runs of the supercell with the same settings, with the hole and without. There the hole's atom is a species of its own, and the others may have softer PAW files.", "The reference was calculated at its measured structure."], "values": {"binding_energy_from_the_fermi_level_eV": 281.71, "binding_energy_shift_eV": -2.69, "initial_state_part_eV": -1.32, "screening_part_eV": -1.37, "counted_from": "the Fermi level", "reference_counted_from": "the Fermi level"}, "structure": {"cell": {"a": 4.523}, "sites": [["Sc", "3c", 0, 0.5, 0.5], ["Sn", "1a", 0, 0, 0], ["C", "1b", 0.5, 0.5, 0.5]], "relaxed_in": "r²SCAN", "starting_structure": "a calculated one from the Materials Project"}, "ground_state": {"method": "r²SCAN", "program": "our DFT code", "energy_above_hull_meV_per_atom": 0, "magnetic_order": "none"}, "run_times": {"this_property": ["VASP, r²SCAN ground state with its core levels, 2 runs: 23 s (4 atoms, 7,290 k-points) and 32 s (5 atoms, 11×11×11 k-mesh) on 16 vCPUs (AMD EPYC).", "VASP, r²SCAN ΔSCF core-level binding energy from a ground state and a core-hole run, 2 runs: 5.1 min (40 atoms, 32 k-points) and 6.3 min (96 atoms, 48 k-points) on 16 vCPUs (AMD EPYC).", "Together these used 3.3 vCPU-hours.", "Its runs, timed or not, include those on its reference."]}}